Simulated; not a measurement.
{"formula": "TlBiTe2", "space_group": "R-3m", "property": "point defect", "of": {"defect": "Bi vacancy"}, "method": {"name": "r²SCAN+rVV10 supercell at one k-point, searched from several starting structures in PBEsol, corrected for its size, and set against HSE06's band edges", "program": "VASP 6.6.1, with our DFT code for the band edges and the permittivity, and pydefect 0.10.1 for the correction"}, "notes": ["Charges from +1 to −3 were calculated, in a supercell of 48 atoms whose images lie 12.2 Å apart. There, at one mean-value k-point, away from Γ, VASP relaxed 21 defect structures with PBEsol, and then, with r²SCAN+rVV10, the best at each charge that the defect held. A relaxation stops, often at its first step in the second functional, once it is predicted to gain under 4 meV more in the first or 8 meV in the second, and that gain is counted. One that runs out of steps may have up to 50 meV left. The size correction (after Kumagai and Oba) uses a static permittivity of 65 to 114 by axis.", "At a charge of −1 or above, the vacancy's holes can bond the anions around it in many ways. So further starting structures brought those anions together, or moved one towards the empty site. The most promising new structures, if any, were also relaxed in r²SCAN+rVV10, and count where it finds them clearly lower. A still lower one isn't ruled out.", "The remaining notes are on the crystal's structure and ground state.", "Without spin–orbit coupling, the gap in r²SCAN+rVV10 of a compound of Pb, Bi or Po can be far wider than the real one, as it is in PbTe and Bi₂Te₃.", "With spin–orbit coupling a gap in r²SCAN+rVV10 is usually too narrow, so it needn't be nearer the real one than the gap without."], "structure": {"cell": {"a": 4.522, "c": 23.504}, "sites": [["Tl", "3a", 0, 0, 0], ["Bi", "3b", 0, 0, 0.5], ["Te", "6c", 0, 0, 0.242]], "relaxed_in": "r²SCAN+rVV10", "starting_structure": "a calculated one from the Materials Project"}, "values": {"host_band_gap_eV": 0.67, "stable_charges": [1, -3], "further_charges_may_be_stable": true, "transition_levels": [{"charges": "+1/-3", "above_valence_band_eV": 0.11, "below_conduction_band_eV": 0.56}], "formation_energy_with_fermi_level_at_valence_band_top_eV": {"+1": 1.08, "-3": 1.5}, "formation_energy_with_fermi_level_in_mid_gap_eV": 0.51, "growth_for_these_energies": {"favours_the_defect": "most", "chemical_potentials_from_elements_at_0_K_eV": {"Bi": -0.83}, "in_equilibrium_with": ["elemental Te", "solid Tl₉BiTe₆ from the Materials Project"]}, "opposite_growth": {"chemical_potentials_from_elements_at_0_K_eV": {"Bi": 0.0}, "in_equilibrium_with": ["elemental Bi"], "adds_to_formation_energy_eV": 0.83}}, "ground_state": {"method": "r²SCAN+rVV10", "program": "our DFT code", "energy_above_hull_meV_per_atom": 0, "magnetic_order": "none"}, "notes_on_the_results": {"notes": ["Aligned by the mean electrostatic potential, HSE06's valence-band top lies 0.10 eV below r²SCAN+rVV10's, and its conduction-band bottom 0.02 eV above r²SCAN+rVV10's, whose gap is 0.55 eV with the supercell's settings. Spin–orbit coupling is left out, and may narrow that gap by up to about 1 eV. Unless it is said below, a deep level stays put while those edges move, so its depth changes by that edge's shift.", "The level (+1/−3) takes more than one electron at once (negative U), and there the charge 0 lies 0.30 eV higher by a hydrogen-like estimate, −1 lies 0.20 eV higher by a hydrogen-like estimate and −2 lies 0.10 eV higher by a hydrogen-like estimate.", "At a charge of −3, its 6 nearest Te (at first 3.15 Å away) move by under 0.05 Å on average. At a charge of +1, one Te atom nearby moves 2.7 Å, into the empty site, and then has 4 Te at 3.01 to 3.09 Å.", "At a charge of −1 it or the atoms near it can rearrange, but the best such structure that was found misses being stable by 0.24 eV where it comes nearest: its 6 nearest Te (at first 3.15 Å away) move by up to 0.1 Å outwards and 0.8 Å inwards, and two Te have formed a bond of 2.82 Å.", "With the Fermi level less than 0.16 eV below the conduction-band bottom its energy is below zero, so it would form until it had pushed the Fermi level back.", "The level (+1/−3) lies so near the valence-band top that the charge +1 may not be stable. At a charge of +1 it has in effect become Te on Bi's site beside a vacancy of Te. No barrier to that change was calculated, so a plain vacancy may persist, with other levels. Only the nearest neighbours are listed, so longer bonds may be left out."], "on_the_method": {"known_error": "This sort of defect wasn't checked systematically, but donors' levels deeper than 0.1 eV were 0.4 eV from measured ones on average, and anion vacancies' 0.6 eV; formation energies were 0.5 eV off for Schottky and Frenkel pairs, nearly all in halides, and a like calculation of neutral oxygen vacancies was 0.8 eV off."}}, "run_times": {"this_property": ["Our DFT code, r²SCAN single point, 2 runs (4 atoms): 7 s (64 k-points) and 10 s (256 k-points) on 4 vCPUs (AMD EPYC).", "Our DFT code, r²SCAN single point with band energies, 3 runs (4 atoms, 196 k-points): from 5 s (bands at 11 k-points) to 15 s (bands at 98 k-points) on 4 vCPUs (AMD EPYC), summing to 27 s.", "Our DFT code, HSE06 single point with band energies (4 atoms, 108 k-points, bands at 2 k-points): 33 s on 16 vCPUs (AMD EPYC).", "Our DFT code, r²SCAN single point with band energies (4 atoms, 196 k-points, bands at 4 k-points): 8 s on 4 vCPUs (Intel Xeon 6975P-C).", "Our DFT code, r²SCAN DFPT Γ-point phonons, permittivity and Born charges with their ground state (4 atoms, 256 k-points, further k-points of its own for the field's response): 3.3 min on 4 vCPUs (Intel Xeon Platinum 8175M).", "pydefect, finite-size charge corrections, 21 runs: 2 to 3 s each on 4 vCPUs, summing to 56 s.", "Its runs, timed or not, include those on the perfect crystal, and any on an element, but not those behind its hull of competing phases."]}}